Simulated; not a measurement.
{"formula": "CsBa2Ta3O10", "space_group": "P4/mmm", "property": "self-trapping of a carrier as a small polaron", "of": {"carrier": "electron"}, "method": {"name": "r²SCAN supercell at one k-point, searched from several distortions in PBEsol, with the carrier's self-interaction avoided by taking its energy from an orbital of the distorted, neutral cell and its forces from a run with a twentieth of it", "program": "VASP 6.6.1, with our DFT code for the permittivities", "known_error": "In 34 cases in oxides and halides, of which only three were free holes, it agreed with measurement on whether a carrier traps itself."}, "notes": ["A starting distortion around a single atom was calculated for Ta, and for no other element.", "Only a few of the crystal's bonds and sites were distorted, so a trap elsewhere isn't ruled out.", "The values leave out spin–orbit coupling.", "The remaining notes are on the crystal's structure and ground state.", "The gap in r²SCAN is typically 20 to 30% too narrow, by our tests."], "structure": {"cell": {"a": 3.963, "c": 15.901}, "sites": [["Cs", "1a", 0, 0, 0], ["Ba", "2g", 0, 0, 0.3566], ["Ta", "1d", 0.5, 0.5, 0.5], ["Ta", "2h", 0.5, 0.5, 0.2109], ["O", "2e", 0, 0.5, 0.5], ["O", "2h", 0.5, 0.5, 0.1001], ["O", "2h", 0.5, 0.5, 0.376], ["O", "4i", 0, 0.5, 0.2357]], "relaxed_in": "r²SCAN", "starting_structure": "a calculated one, made by putting other elements into a structure from the Materials Project or the Crystallography Open Database and relaxing it with the learned potential PET-OMat"}, "values": {"trapping_energy_eV": 0.0}, "ground_state": {"method": "r²SCAN", "program": "our DFT code", "energy_above_hull_meV_per_atom": 0, "magnetic_order": "none"}, "notes_on_the_results": {"notes": ["The supercell has 128 atoms, and its images lie 11.2 Å apart. In that cell, at one mean-value k-point, away from Γ, VASP relaxed three starting distortions with PBEsol, in which none bound the electron, and then the likeliest of them with r²SCAN. In r²SCAN, at that k-point, the undistorted cell's lowest empty orbital is 92% on Ta and 6% on O, counting only what lies within spheres about the atoms, which would miss much of it if it is s-like.", "No self-trapped electron was found. From the likeliest starting structure it spread too far to count as localised in both functionals, even when the forces that it exerts on the atoms were artificially increased. So the trapping energy is given as 0. A large polaron, wider than the cell, isn't ruled out."]}, "run_times": {"this_property": ["Our DFT code, r²SCAN DFPT Γ-point phonons, permittivity and Born charges with their ground state (16 atoms, 64 k-points, further k-points of its own for the field's response): 50 s on 16 vCPUs (Intel Xeon).", "pydefect, finite-size charge corrections, 4 runs: 3 to 5 s each on 4 vCPUs, summing to 17 s."]}}